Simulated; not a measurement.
{"formula": "RbInPo2", "space_group": "I4/mcm", "property": "relaxed structure and formation energy", "method": {"name": "r²SCAN+rVV10", "program": "our DFT code", "known_error": "On compounds with a large volume per atom in our tests, it missed measured formation enthalpies by 0.06 eV per atom and volumes by 1.7% on average."}, "notes": ["A learned potential took the relaxation's first steps, and DFT finished it. No distortion of lower symmetry was looked for, except any that an order of spins or orbitals brings, so the crystal may be unstable against one.", "The values with spin–orbit coupling rest on a further run, with no atom moved. All the others leave it out. In our tests on six compounds, our DFT code and VASP differed by 0.01 eV per atom on average in the coupling's effect on the formation energy.", "The hull is built from a list of measured and predicted phases of these elements, in the same method. Most of those were relaxed by a learned potential and then loosely by DFT, which in a few left the potential's cell as it was.", "Without spin–orbit coupling, which lowers free atoms of Tl, Pb, Bi and Po, the cohesive energy is too high.", "The density takes Po's mass number as 209.", "The formation energy is relative to bcc Rb, fcc In and simple cubic Po.", "Nearly all the compounds of Po from which the hull is built are copies of like elements' compounds, so a missing competing phase is likelier than usual.", "Polonium has no stable isotope, so this crystal is radioactive.", "Without spin–orbit coupling, the gap in r²SCAN+rVV10 of a compound of Pb, Bi or Po can be far wider than the real one, as it is in PbTe and Bi₂Te₃.", "With spin–orbit coupling a gap in r²SCAN+rVV10 is usually too narrow, so it needn't be nearer the real one than the gap without."], "values": {"formation_energy_eV_per_atom": -0.72, "energy_above_hull_meV_per_atom": 0, "cohesive_energy_eV_per_atom": 2.81, "band_gap_eV": 1.01, "gap_is_direct": false, "least_direct_gap_eV": 1.27, "density_g_per_cm3": 6.73, "volume_Å3_per_atom": 38.14, "magnetic_order": "none", "formation_energy_with_spin_orbit_eV_per_atom": -0.654, "band_gap_with_spin_orbit_eV": 0.45, "least_direct_gap_with_spin_orbit_eV": 0.87, "dimensions_of_bonding": 3, "is_polar": false, "nearest_neighbours_Å": {"In–Po": 2.92, "Rb–Rb": 3.76}, "neighbours": {"Rb": "2 Rb at 3.76 Å and 8 Po at 3.82 Å", "In": "4 Po at 2.92 Å [tetrahedron, angles 100 to 115°]", "Po": "2 In at 2.92 Å (80° apart) and 4 Rb at 3.82 Å"}, "shortest_distances_of_other_pairs_Å": {"In–In": 3.76}, "lowest_mixture_of_other_formulas": [{"formula": "Rb4In2Po5", "space_group": "P-1", "share_of_atoms": 0.688, "formation_energy_eV_per_atom": -0.816, "structure_is_by_analogy": true}, {"formula": "In7Po10", "space_group": "R32", "share_of_atoms": 0.283, "formation_energy_eV_per_atom": -0.267, "structure_is_by_analogy": true}, {"formula": "In2Po5", "space_group": "C2/m", "share_of_atoms": 0.029, "formation_energy_eV_per_atom": -0.21, "structure_is_by_analogy": true}], "energy_above_that_mixture_meV_per_atom": -78}, "structure": {"cell": {"a": 9.002, "c": 7.53}, "sites": [["Rb", "4a", 0, 0, 0.25], ["In", "4b", 0, 0.5, 0.25], ["Po", "8h", 0.1756, 0.6756, 0]], "relaxed_in": "r²SCAN+rVV10", "before_relaxation": {"source": "a guess, made by putting other elements into another crystal's structure, with its cell estimated from like compounds, by learned potentials and a fit to DFT's volumes", "space_group": "I4/mcm", "cell": {"a": 9.17, "c": 7.622}, "sites": [["Rb", "4a", 0, 0, 0.25], ["In", "4b", 0, 0.5, 0.25], ["Po", "8h", 0.1711, 0.6711, 0]]}}, "notes_on_the_results": {"notes": ["An estimate puts this formula's other structure higher. It rests on a stored DFT result in our DFT code's r²SCAN, shifted by a fit to the scale of our DFT code's r²SCAN+rVV10. Only the shift depends on a structure that a learned potential relaxed.", "The relaxed crystal is itself among the listed phases, one built by analogy with a form of RbInTe₂.", "No moments survive from a start with parallel spins.", "The band gap is indirect, from a point near k = (0.2, 0.2, 0) to the zone-boundary point k = (1, 0, 0). The least direct gap lies at the zone-boundary point k = (1, 0, 0). Here k is in the reciprocal axes of the conventional cell."]}, "run_times": {"relaxation_and_ground_state": ["The learned potential PET-MAD, first guess at the structure, which DFT may not use (8 atoms): 13 s on 4 vCPUs (AMD EPYC).", "Our DFT code, r²SCAN+rVV10 single point, 2 runs (8 atoms, 3×3×3 k-mesh): 21 s and 45 s (spin-polarised) on 4 vCPUs (Intel Xeon).", "Our DFT code, r²SCAN+rVV10 relaxation (8 atoms, 3×3×3 k-mesh, 13 steps): 3.0 min on 4 vCPUs (Intel Xeon).", "Our DFT code, r²SCAN+rVV10 relaxation (8 atoms, 5×5×5 k-mesh, 8 steps): 54 s on 16 vCPUs (Intel Xeon).", "Our DFT code, r²SCAN+rVV10 single point with band energies, 3 runs (8 atoms, 3×3×3 k-mesh): from 30 s (bands at 17 k-points) to 37 s (bands at 38 k-points) on 4 vCPUs (Intel Xeon), summing to 98 s.", "Our DFT code, r²SCAN+rVV10+SOC single point with band energies, 2 runs (8 atoms, 3×3×3 k-mesh): 43 s (bands at 9 k-points) and 1.8 min (with a search for the band edges over many further k-points) on 16 vCPUs.", "Together these used 78 vCPU-minutes."]}}